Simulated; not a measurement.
{"formula": "Ca4Sn2N", "space_group": "I4_1/amd", "property": "electric field gradients and quadrupole couplings", "method": {"name": "r²SCAN", "program": "dft", "known_error": "In our tests on 74 crystals, 83 quadrupole couplings of various elements lay typically 10% from the measured ones, and within 25% four times in five, though small ones can be far off."}, "notes": ["The gradients are for atoms at rest. Vzz is the tensor's principal value of largest size. A coupling is the size of eQVzz/h, for the isotope's tabulated quadrupole moment Q (Stone, IAEA, INDC(NDS)-0833, 2021). A site's number counts its element's sites in the structure's order.", "Spin–orbit coupling is left out, which can move the gradients at and beside Sn. In our tests it moved some heavy elements' by next to nothing, and Bi's in Bi₂Se₃ by over half."], "caution": "Some of these results are doubtful; see the notes after them.", "values": {"sites": {"Ca1": {"Vzz_1e21_V_per_m2": -8.86, "asymmetry": 0.0, "isotope": "43Ca", "quadrupole_coupling_size_MHz": 8.74, "highest_NQR_line_MHz": 1.87}, "Ca2": {"Vzz_1e21_V_per_m2": -4.04, "asymmetry": 0.2, "isotope": "43Ca", "quadrupole_coupling_size_MHz": 3.99, "highest_NQR_line_MHz": 0.851}, "Sn": {"Vzz_1e21_V_per_m2": -24.2, "asymmetry": 0.1}, "N": {"Vzz_1e21_V_per_m2": -0.25, "asymmetry": 0.0, "Vzz_axis": "along c (towards a neighbouring Ca)", "isotope": "14N", "quadrupole_coupling_size_MHz": 0.123, "highest_NQR_line_MHz": 0.093}}}, "structure": {"origin_choice": 2, "cell": {"a": 4.874, "c": 28.936}, "sites": [["Ca", "8e", 0, 0.25, 0.1226], ["Ca", "8e", 0, 0.25, 0.7931], ["Sn", "8e", 0, 0.25, 0.2894], ["N", "4a", 0, 0.75, 0.125]], "relaxed_in": "r²SCAN", "starting_structure": "a calculated one, made by putting other elements into a structure from the Materials Project or the Crystallography Open Database and relaxing it with the learned potential PET-OMat"}, "ground_state": {"method": "r²SCAN", "program": "dft", "energy_above_hull_meV_per_atom": 68, "magnetic_order": "none"}, "notes_on_the_results": {"notes": ["By Löwdin's projections, N's p orbital along the axis of Vzz holds 1.45 electrons, and the two across it 1.45 each on average. These counts move charge from anions to cations, so they compare only between sites with like neighbours, and to about 0.03 electron. In our tests an imbalance of under 0.2 electron followed the gradient poorly.", "At Ca1, Ca2 and Sn, a coarser mesh of k-points may change the gradient by up to a quarter, or by 0.04 × 10²¹ V/m² where it is small."]}, "run_times": {"this_property": ["r²SCAN single point with electric field gradients (14 atoms, 675 k-points): 13 s on 16 vCPUs (AMD EPYC).", "r²SCAN single point with electric field gradients (14 atoms, 256 k-points): 26 s on 4 vCPUs (AMD EPYC).", "r²SCAN single point (14 atoms, 256 k-points): 40 s on 4 vCPUs (AMD EPYC).", "Together these used 7.9 vCPU-minutes."]}}